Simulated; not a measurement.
{"formula": "Ti5Al11", "space_group": "P4mm", "property": "optical response and colour of a metal", "method": {"name": "r²SCAN", "program": "dft", "known_error": "In our tests on 21 metals, its reflectance near 633 nm missed the measured one by 4 percentage points in the median, but by 19 to 28 in copper, TiN and AuAl₂, and in an earlier test by 38 in VN."}, "notes": ["The spectrum is that of independent particles, without local fields or spin–orbit coupling. The free electrons' damping isn't calculated, but taken as 0.1 eV. The transitions between bands are smeared by 0.1 eV, and their lifetimes, which would smooth peaks and dips, are left out.", "A reflectance is a flat surface's at normal incidence, and the colour is that of its mirror reflection in daylight. They and ε are means over polarisations. The film is free-standing and has that mean ε, and the sunlight is AM1.5G. The sphere is far smaller than the wavelength, and a value for a range is a mean over photon energy.", "The lowest plasmon is taken as the first energy at which ε₁ rises through zero with an ε₂ under 2, or under 5 if that zero is sharp. The strongest peak of energy loss can lie far higher. Over 8 eV ε₁ often grazes zero, so the plasmon can be many eV wide, and another zero could have counted. Its energy hasn't been tested against measurement."], "values": {"unscreened_plasma_energy_of_free_electrons_eV": 3.06, "least_unscreened_plasma_energy_over_polarisations_eV": 1.71, "polarisation_of_plasmon_and_onset": "across c", "lowest_plasmon_eV": 16.85, "interband_onset_eV": null, "reflectance_percent": {"450 nm": 54, "550 nm": 55, "633 nm": 55, "650 nm": 56}, "permittivity_at_633_nm": {"ε1": 2.7, "ε2": 24}, "interband_ε2": {"0.5 eV": 58, "0.75 eV": 40, "1 eV": 31, "1.25 eV": 28, "1.5 eV": 32, "2 eV": 24, "3 eV": 17, "5 eV": 15}, "colour_CIELAB": {"L*": 79, "a*": 0, "b*": 1, "C*": 1}, "sunlight_absorbed_by_an_opaque_piece_percent": 43, "daylight_through_a_10_nm_film_percent": 19, "width_of_hyperbolic_range_eV": 0.0, "absorption_of_a_small_sphere_in_water_um2_per_um3": {"400 to 700 nm": 12, "700 to 1350 nm": 4.2}, "mean_interband_ε2_from_800_to_2500_nm": 36}, "structure": {"cell": {"a": 3.906, "c": 16.433}, "sites": [["Ti", "1a", 0, 0, 0], ["Ti", "1a", 0, 0, 0.2397], ["Ti", "1a", 0, 0, 0.4833], ["Ti", "1b", 0.5, 0.5, 0.4965], ["Ti", "1b", 0.5, 0.5, 0.7376], ["Al", "1a", 0, 0, 0.7412], ["Al", "1b", 0.5, 0.5, 0.2422], ["Al", "1b", 0.5, 0.5, 0.9923], ["Al", "2c", 0.5, 0, 0.1181], ["Al", "2c", 0.5, 0, 0.3662], ["Al", "2c", 0.5, 0, 0.6148], ["Al", "2c", 0.5, 0, 0.8677]], "relaxed_in": "r²SCAN", "starting_structure": "a calculated one from the Materials Project"}, "ground_state": {"method": "r²SCAN", "program": "dft", "energy_above_hull_meV_per_atom": 17, "magnetic_order": "none"}, "notes_on_the_results": {"notes": ["The free electrons' plasma energy is 3.06 eV (3.5 across c and 1.7 along c). The plasmon is given for light polarised across c, where the crystal conducts best. That polarisation's ε₁ first rises through zero at 0.86 eV, but with an ε₂ of 31 that is too damped to count as a plasmon. The lowest zero that is sharp, or has little loss, is the plasmon at 16.85 eV.", "Up to 8 eV, the mean ε₂ of the transitions between bands has a local peak of 17 at 4.5 eV. For light polarised across c, the ε₂ of the transitions between bands is already over 1 at 0.3 eV, the lowest energy that is looked at, so no onset is given. A clear window, in which it stays under 1 just above the plasmon, is looked for only where the plasmon lies under 5 eV.", "At 633 nm, by axis, ε is 4.7 + 24i across c and −1.1 + 26i along c. Depending on the polarisation, it reflects 54% across c and 58% along c, a contrast of 5 points by the unrounded values.", "The absorption of a small sphere of it in water has no strong, clear peak between 0.5 and 5 eV, but rises to 35 μm² per μm³ by 5 eV. The sphere's plasmon needs ε₁ near −3.5 and a small ε₂.", "From 1.73 eV to 3.03 eV, ε₁ is negative for one polarisation and positive for another, and that is the widest of several such stretches. But to count as hyperbolic it has to be larger in size than ε₂ in both, and no such range is 0.05 eV wide. Within that stretch it comes nearest at 1.84 eV, where ε is 4.4 + 25i across c and −2.5 + 30i along c."]}, "run_times": {"this_property": ["r²SCAN single point with independent-particle optics (16 atoms, 256 k-points, 101 empty bands): 28 min on 4 vCPUs (AMD EPYC)."]}}